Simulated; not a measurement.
{"formula": "La10Ga3Ge3", "space_group": "P-62m", "property": "a calculation that gave no result", "of": {"calculation": "magnetocrystalline anisotropy", "settings": {"functional": "r2SCAN", "self-consistent": false}}, "method": {"name": "magnetocrystalline anisotropy, for the crystal as relaxed in r²SCAN", "program": "dft"}, "caution": "The crystal's structure or ground state is in some doubt; see the notes after the results.", "structure": {"cell": {"a": 8.966, "c": 7.18}, "sites": [["La", "3f", 0.2416, 0, 0], ["La", "3g", 0.7501, 0, 0.5], ["La", "4h", "1/3", "2/3", 0.2493], ["Ga", "3f", 0.5958, 0, 0], ["Ge", "3g", 0.3936, 0, 0.5]], "relaxed_in": "r²SCAN", "starting_structure": "a calculated one from the Alexandria database"}, "ground_state": {"method": "r²SCAN", "program": "dft", "energy_above_hull_meV_per_atom": 56, "magnetic_order": "ferromagnetic", "kind_of_order_is_decided_in_this_method": false}, "notes_on_the_results": {"notes": ["The anisotropy is not settled, since the spins' response to spin–orbit coupling could not be solved.", "The remaining notes are on the crystal's structure and ground state.", "The magnetic order is undecided, since a rougher run with opposed spins, which are slight within the atomic spheres, ended near or below parallel spins and wasn't followed up. DFT often gives a metal weak moments that the real one lacks, so this one's may not be real."]}, "run_times": {"this_calculation": ["r²SCAN single point with force-theorem magnetic anisotropy, stopped by an error (16 atoms, 150 k-points, spin-polarised): 2.3 min on 16 vCPUs (AMD EPYC)."]}}